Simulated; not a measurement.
{"formula": "Sc4ZnC2S", "space_group": "P-6m2", "property": "orbital make-up of the electronic states", "method": {"name": "r²SCAN, with Löwdin's projections of the states", "program": "our DFT code", "known_error": "In our tests on 61 crystals, our DFT code and VASP agreed within 0.05 eV on a centre and 1 point on a share nine times in ten, but another choice of orbitals often changes a share by 10 to 60% of itself, and typically moves a centre by 0.1 eV, or by 0.3 for an early metal's d and 0.7 for a metal's p."}, "notes": ["Our DFT code projects the states on free atoms' orbitals, made orthogonal by Löwdin's method, and our own script averages over energy, so counts and shares are approximate.", "A shell's centre is the mean energy of the middle 80% of its filled states, over all its element's atoms, and its marks are the means around their 10% and 90% points. Its count includes its share of the bonds, so a formally empty shell has one too.", "In our tests against measurement (in arXiv:1505.05245 and arXiv:2007.11150), r²SCAN put the d states of Zn and Cd 1.6 to 3.2 eV too high.", "Energies are from the Fermi level, and states are counted down to −17 eV. A shell may have gaps between its marks, so its centre is a mean and needn't be a level. Weight in a distant band can pull a mark far out, and the centre too.", "Densities of states are of both spins, and are converged to about 5%, except beside narrow peaks and in dips. Those at the Fermi level are averaged over about 0.1 eV, so beside a steep edge they take in its tail.", "The rest of the states lies in shells that aren't named, such as most elements' outer s, or in no orbital, as between the atoms. Most metals' empty p shells aren't projected on, so their neighbours' counts and shares take in part of that weight.", "The d shell of Sc is wide enough to take in part of the neighbours' states, so its weight in the filled states and at the Fermi level can be too high.", "The remaining notes are on the crystal's structure and ground state.", "r²SCAN can give a metal moments that are too large, or that the real one lacks, and can choose the wrong order."], "caution": "The crystal's structure or ground state is in some doubt; see the notes after the results.", "structure": {"cell": {"a": 3.401, "c": 12.983}, "sites": [["Sc", "2g", 0, 0, 0.3643], ["Sc", "2h", "1/3", "2/3", 0.1767], ["Zn", "1a", 0, 0, 0], ["C", "2i", "2/3", "1/3", 0.2683], ["S", "1d", "1/3", "2/3", 0.5]], "relaxed_in": "r²SCAN", "starting_structure": "a calculated one from the Open Quantum Materials Database"}, "values": {"filled_shells": {"Sc 3d": {"electrons_per_atom": 1.8, "centre_eV": -2.61, "lower_mark_eV": null, "upper_mark_eV": -0.7}, "Zn 3d": {"electrons_per_atom": 10.0, "centre_eV": -7.18, "lower_mark_eV": -7.3, "upper_mark_eV": -7.0}, "C 2p": {"electrons_per_atom": 3.5, "centre_eV": -2.12, "lower_mark_eV": -3.3, "upper_mark_eV": -1.4}, "S 3p": {"electrons_per_atom": 4.8, "centre_eV": -4.18, "lower_mark_eV": -5.6, "upper_mark_eV": -2.4}}, "states_at_the_fermi_level_per_eV_per_atom": 0.18, "mean_states_per_eV_per_atom_in_ranges_from_the_fermi_level": {"−1.5 to 0 eV": 0.29, "−0.3 to 0 eV": 0.14, "0 to 0.3 eV": 0.26, "0 to 1.5 eV": 0.44}, "shares_at_the_fermi_level_percent": {"Sc 3d": 76, "C 2p": 2, "S 3p": 1, "the rest": 21}, "states_at_the_fermi_level_per_eV_per_atom_of_its_element": {"Sc 3d": 0.28, "Zn 3d": 0.004, "C 2p": 0.016, "S 3p": 0.011}}, "ground_state": {"method": "r²SCAN", "program": "our DFT code", "energy_above_hull_meV_per_atom": 82, "magnetic_order": "antiferromagnetic", "kind_of_order_is_decided_in_this_method": false}, "notes_on_the_results": {"notes": ["Part of Sc 3d lies far down, among the s bands, which pull its lower mark down to −7.8 eV, so that isn't given as a value.", "Within 1.5 eV of the Fermi level the density of states, per eV and atom and averaged over about 0.1 eV, is highest (1.09) at the lower end of that range. Within 1.5 eV of the Fermi level it is lowest (0.12) at −0.25 eV.", "The remaining notes are on the crystal's structure and ground state.", "The magnetic order is undecided, since the lowest states are too close to rank with confidence."]}, "run_times": {"this_property": ["Our DFT code, r²SCAN single point with density of states (16 atoms, 432 k-points, 1,452-point k-mesh for the density of states, spin-polarised): 57 s on 16 vCPUs (AMD EPYC)."]}}